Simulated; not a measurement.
{"formula": "Cu2CdSiTe2S2", "space_group": "Fmm2", "property": "electronic permittivity and Born charges", "method": {"name": "HSE06 perturbation theory, with the ions held, on the structure from r²SCAN", "program": "dft", "known_error": "In our tests of HSE06 on 19 crystals without moments, the electronic permittivity was typically 2% from the measured one, and at worst 35% too low."}, "notes": ["The indices and the reflectance, at normal incidence, hold well below the gap and above the vibrations, and the polarisability is by Clausius and Mossotti's relation. A single permittivity is a mean over directions, and the single index and the reflectance follow from the mean electronic permittivity. The principal indices are listed lowest first, and the birefringence is their spread.", "Tensors have x along a and y in the plane of a and b, and a Born tensor is that of the atom at its site's listed position, with a row for each direction of the field.", "The structure's stability wasn't tested in HSE06.", "The values leave out spin–orbit coupling.", "The remaining notes are on the crystal's structure and ground state.", "r²SCAN puts Cu's and Ag's filled d levels too high, so such a compound's gap is typically 0.6 to 1.1 eV too narrow, and can close."], "caution": "Some of these results are doubtful; see the notes after them.", "structure": {"cell": {"a": 8.194, "b": 8.265, "c": 11.006}, "sites": [["Cu", "8b", 0.25, 0.25, 0], ["Cd", "4a", 0, 0, 0.2079], ["Si", "4a", 0, 0, 0.7114], ["Te", "8c", 0, 0.231, 0.859], ["S", "8d", 0.2143, 0, 0.5947]], "relaxed_in": "r²SCAN", "starting_structure": "a calculated one from the Open Quantum Materials Database"}, "values": {"electronic_permittivity": 7.52, "refractive_index": 2.74, "principal_refractive_indices": [2.652, 2.751, 2.822], "birefringence": 0.17, "reflectance_below_the_gap": 0.217, "electronic_polarisability_Å3_per_formula_unit": 30.5, "electronic_permittivity_tensor": [[7.03, 0, 0], [0, 7.97, 0], [0, 0, 7.57]], "born_charges_e": [{"site": "Cu", "mean": 0.85, "tensor": [[0.78, 0.09, 0], [-0.08, 0.88, 0], [0, 0, 0.87]]}, {"site": "Cd", "mean": 2.42, "tensor": [[2.73, 0, 0], [0, 2.59, 0], [0, 0, 1.93]]}, {"site": "Si", "mean": 2.66, "tensor": [[2.74, 0, 0], [0, 2.39, 0], [0, 0, 2.85]]}, {"site": "Te", "mean": -1.29, "tensor": [[-0.68, 0, 0], [0, -1.79, 0.07], [0, -0.09, -1.4]]}, {"site": "S", "mean": -2.1, "tensor": [[-2.84, 0, 0.4], [0, -1.59, 0], [0.38, 0, -1.86]]}]}, "ground_state": {"method": "r²SCAN", "program": "dft", "energy_above_hull_meV_per_atom": 77, "magnetic_order": "none"}, "notes_on_the_results": {"notes": ["Where the gap without exact exchange is narrow or closed, as it is here, HSE06's electronic permittivity can be far off."]}, "run_times": {"this_property": ["HSE06 single point (8 atoms, 4×4×4 k-mesh): 23 s on 16 vCPUs (AMD EPYC).", "HSE06 DFPT permittivity and Born charges with their ground state (8 atoms, 4×4×4 k-mesh, 6×6×6 k-mesh for the field's response in a reduced basis, 8×8×8 k-mesh for the sum of the electric susceptibility, 2×2×2 k-mesh for the exact exchange in that response): 10 min on 32 vCPUs (AMD EPYC).", "Together these used 5.5 vCPU-hours."]}}